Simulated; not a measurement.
{"material": "amorphous SiO₂/largely crystalline HfO₂ with an oxide layer of 50% Sn and 50% Zr", "family": "dipole layers between amorphous silica and largely crystalline hafnia", "design": {"dopant": "Zr", "codopant": "Sn", "share": 50}, "added_cations_1e14_per_cm2": {"Sn": 3.63, "Zr": 3.63}, "method": "Learned potentials made this structure. NEP89 quenched the two films, and PET-MAD relaxed them, and then, with every mass set to 25 u, melted the middle of the stack at 5000 K, held it at 3200 K for 4.5 ps, cooled it to 1400 K in 9 ps and then to 100 K, and relaxed it. r²SCAN at 500 eV (PAW, Γ point, dipole correction) then relaxed it for up to 12 steps, towards 0.12 eV/Å. Atoms tagged 0 stayed where the potentials put them, and those tagged 2 moved as one body. The undoped stacks' and crystalline oxides' values were calculated beforehand in the DFT code, with the same PAW files. A threshold shift is the vacuum step of a blank, which is the same stack with a layer of HfO₂, less this stack's.", "check_against_measurements": "This method missed its check: for six elements, differences between mean shifts were 0.32 V off, where 0.25 was allowed and predicting no change gives 0.44. That supports a large change's direction, and not its size. The other quantities are unchecked. No measured shift was compared for Sn. No measured shift was compared for Zr.", "limits": "There is no silicon channel, gate metal or fixed charge, and the layer was put at the interface by hand. The potentials have no explicit long-range electrostatics. PET-MAD's energies favour large dipoles more than r²SCAN's do, so it probably exaggerates differences between layers. The slab's free faces can set its gap. The melt's height is fixed by an assumed volume for each oxide, which the added thickness mostly repeats.", "note": "This is one small glass. Its step scatters from glass to glass by 0.6 to 1.2 V, depending on the layer, so only the mean of many is a prediction. A state's shares are as the DFT code divides it among the atoms, and another division would give other shares.", "zero_of_the_shifts": "The blank only adds HfO₂ to HfO₂, which should shift nothing, yet its vacuum step lies 0.26 ± 0.05 V from that of the stack with no layer, for an unknown cause. So the zero of these shifts is unsure by about that much, and those from the blank were mostly more negative than the measured ones. This layer's mean shift is negative from the blank and positive from the stack with no layer, so the calculation doesn't show which way it moves a threshold.", "threshold_shift_of_all_cells_V": {"mean": -0.092, "standard_error": 0.066, "cells": 121, "mean_from_the_stack_with_no_layer": 0.193}, "r2SCAN": {"vacuum_step_hafnia_less_silica_eV": -0.879, "slab_gap_eV": 3.618, "highest_filled_state_shares": {"Si": 0.0, "O": 0.95, "Hf": 0.05, "Zr": 0.0, "Sn": 0.0}, "lowest_empty_state_shares": {"Si": 0.05, "O": 0.61, "Hf": 0.06, "Zr": 0.04, "Sn": 0.24}, "threshold_shift_V": -0.647, "largest_force_left_eV_per_angstrom": 1.38, "dopants": {"Sn": {"effective_coordination_number": 3.85, "oxygen_bond_angstrom": 2.016, "share_of_its_oxygens_on_Si": 0.44, "share_of_its_oxygens_on_Hf": 0.5}, "Zr": {"effective_coordination_number": 4.96, "oxygen_bond_angstrom": 2.073, "share_of_its_oxygens_on_Si": 0.24, "share_of_its_oxygens_on_Hf": 0.71}}, "Si_O_Si_bridges": 42, "oxygens_on_one_Si": 12, "O_O_bonds": 1}, "structure_from_the_learned_potentials": {"cell_angstrom": [10.5, 10.5, 30.0], "elements": "Si Si O O Si O Si O Si Si O O O O O O Si O O Si O O Si O O O O O Si O O O O Si O O Si Si O O Si O Si Si O O Si Si O O O O O O Si O O O O O O O Si O O Si O Si Si O O Si O O O Hf Hf O Hf Hf O Hf Hf O O O O O O Hf O O O O O O O O O Hf Hf O O O Hf Hf O O O Hf O O O O Hf O Hf O O Hf Hf O Hf Hf Hf Hf O O O O O Hf O Hf O O O O O Hf O O O Hf O Zr Zr O O O O Zr O Sn O O O O O O Sn O Zr O O O Sn Sn", "tags": "101011110001111000100001101100000001100111100011101010011100011000010001112212221112122122111221222121121112122221211122121121211122221121211122111111111111111111111111", "positions_angstrom": [[1.937, 4.161, 13.141], [3.743, 7.962, 6.473], [4.796, 2.842, 12.834], [6.683, 7.696, 8.368], [9.212, 6.782, 15.316], [1.348, 7.901, 9.785], [8.156, 8.89, 13.42], [2.693, 5.605, 9.517], [7.82, 4.75, 7.526], [2.595, 2.684, 7.803], [5.491, 1.182, 6.64], [3.39, 0.488, 13.2], [5.88, 5.347, 12.931], [3.31, 8.635, 20.734], [7.656, 7.525, 12.616], [7.615, 5.301, 9.045], [2.109, 6.927, 8.783], [10.08, 1.79, 8.639], [6.252, 6.66, 10.8], [6.416, 6.373, 9.253], [4.412, 10.348, 8.602], [3.906, 3.559, 8.122], [4.159, 0.345, 7.065], [4.413, 1.023, 16.12], [9.172, 8.187, 14.489], [9.396, 4.462, 7.363], [2.268, 2.751, 12.32], [4.097, 1.348, 10.803], [6.806, 7.455, 6.757], [1.114, 6.364, 7.651], [6.284, 1.548, 9.136], [2.072, 2.208, 9.239], [2.573, 7.153, 5.621], [4.028, 4.717, 9.243], [5.128, 5.672, 8.59], [0.175, 3.855, 9.986], [10.244, 8.175, 9.818], [6.64, 1.864, 7.571], [7.368, 5.939, 6.501], [3.317, 5.028, 12.972], [1.942, 10.282, 13.726], [8.11, 4.915, 11.818], [10.303, 10.443, 11.715], [9.496, 8.738, 6.829], [3.752, 9.564, 6.173], [1.523, 3.654, 7.129], [3.634, 1.833, 12.279], [0.522, 2.292, 9.835], [4.578, 4.306, 10.72], [0.493, 5.216, 5.433], [5.891, 9.993, 10.869], [6.892, 3.44, 7.294], [0.741, 5.044, 12.535], [9.544, 8.254, 8.39], [1.056, 6.641, 6.059], [9.6, 6.979, 10.659], [9.987, 9.641, 10.364], [0.058, 1.475, 11.178], [3.296, 7.754, 8.038], [2.926, 1.389, 6.912], [8.011, 1.134, 7.173], [1.193, 9.911, 12.323], [4.677, 4.402, 12.364], [10.473, 7.84, 5.876], [5.292, 7.533, 6.141], [9.605, 1.288, 7.145], [10.063, 10.273, 6.763], [5.196, 0.542, 9.881], [0.107, 3.94, 6.425], [7.954, 8.522, 6.286], [10.096, 2.412, 6.037], [7.075, 6.11, 12.112], [2.284, 3.791, 20.312], [8.456, 7.0, 16.728], [1.93, 4.081, 22.75], [8.649, 0.58, 24.132], [8.271, 2.361, 18.105], [4.648, 7.586, 22.556], [3.402, 0.582, 24.141], [6.063, 2.332, 23.031], [5.49, 4.449, 18.562], [7.919, 8.329, 18.055], [4.793, 2.681, 17.086], [9.9, 4.085, 22.545], [0.329, 2.31, 20.787], [9.899, 0.583, 22.549], [4.698, 2.336, 24.508], [8.027, 0.916, 19.833], [4.648, 0.586, 22.553], [0.816, 5.832, 23.031], [1.558, 3.934, 14.674], [6.644, 7.143, 18.968], [9.13, 9.031, 19.447], [9.897, 7.584, 22.546], [1.929, 7.584, 22.751], [3.429, 4.263, 16.926], [9.947, 2.335, 24.505], [7.507, 9.333, 24.555], [7.506, 5.828, 24.56], [10.0, 0.433, 20.259], [6.063, 9.332, 23.033], [10.361, 9.527, 16.648], [5.692, 2.467, 20.911], [2.256, 2.333, 24.567], [10.456, 7.603, 20.23], [1.755, 2.374, 18.957], [3.799, 5.953, 19.695], [2.257, 9.333, 24.566], [8.476, 3.6, 19.848], [3.401, 7.583, 24.143], [7.178, 0.582, 22.74], [4.648, 4.09, 22.556], [1.928, 0.583, 22.753], [4.503, 10.494, 18.851], [0.816, 2.332, 23.035], [5.927, 3.428, 15.652], [7.291, 5.202, 19.406], [5.99, 5.676, 20.95], [9.948, 9.329, 24.506], [8.652, 7.579, 24.132], [10.361, 4.315, 20.29], [7.505, 2.33, 24.554], [6.027, 0.739, 20.005], [4.946, 7.598, 20.37], [0.815, 9.332, 23.034], [4.241, 6.066, 17.662], [7.179, 4.083, 22.741], [4.315, 8.036, 18.297], [9.096, 6.128, 19.729], [6.075, 9.332, 20.85], [7.175, 7.58, 22.748], [3.401, 4.082, 24.142], [9.947, 5.83, 24.502], [8.651, 4.08, 24.13], [0.824, 5.926, 20.974], [2.475, 6.501, 16.746], [4.698, 5.833, 24.517], [0.558, 9.349, 21.018], [2.255, 5.833, 24.562], [4.253, 4.025, 20.314], [0.546, 4.202, 18.392], [5.635, 6.384, 16.279], [4.7, 9.335, 24.512], [6.061, 5.83, 23.039], [2.68, 9.549, 17.063], [1.5, 4.624, 16.52], [1.343, 8.232, 16.28], [6.747, 9.541, 13.835], [2.184, 8.914, 14.546], [1.136, 7.923, 18.654], [1.581, 2.379, 16.921], [0.128, 1.023, 16.327], [7.906, 4.375, 17.534], [6.97, 5.015, 15.887], [1.02, 0.816, 14.521], [10.093, 1.439, 18.442], [6.349, 1.782, 18.136], [3.788, 2.478, 18.922], [8.357, 5.586, 14.607], [6.778, 9.609, 17.216], [5.175, 9.046, 12.55], [1.589, 0.435, 19.422], [4.804, 9.85, 17.009], [8.924, 1.968, 16.238], [9.053, 10.052, 12.685], [0.239, 6.403, 15.68], [9.908, 5.137, 11.172], [2.621, 9.288, 19.076]]}, "structure_after_r2SCAN": {"cell_angstrom": [10.5, 10.5, 30.0], "elements": "Si Si O O Si O Si O Si Si O O O O O O Si O O Si O O Si O O O O O Si O O O O Si O O Si Si O O Si O Si Si O O Si Si O O O O O O Si O O O O O O O Si O O Si O Si Si O O Si O O O Hf Hf O Hf Hf O Hf Hf O O O O O O Hf O O O O O O O O O Hf Hf O O O Hf Hf O O O Hf O O O O Hf O Hf O O Hf Hf O Hf Hf Hf Hf O O O O O Hf O Hf O O O O O Hf O O O Hf O Zr Zr O O O O Zr O Sn O O O O O O Sn O Zr O O O Sn Sn", "tags": "101011110001111000100001101100000001100111100011101010011100011000010001112212221112122122111221222121121112122221211122121121211122221121211122111111111111111111111111", "positions_angstrom": [[2.017, 4.188, 13.091], [3.743, 7.962, 6.473], [4.811, 2.917, 12.844], [6.683, 7.696, 8.368], [9.74, 6.92, 15.383], [1.341, 7.903, 9.787], [8.214, 8.922, 13.604], [2.698, 5.608, 9.531], [7.82, 4.75, 7.526], [2.595, 2.684, 7.803], [5.491, 1.182, 6.64], [3.509, 0.464, 13.029], [5.897, 5.423, 12.948], [4.396, 9.188, 20.428], [7.633, 7.599, 12.759], [7.615, 5.301, 9.045], [2.109, 6.927, 8.783], [10.08, 1.79, 8.639], [6.314, 6.754, 10.8], [6.416, 6.373, 9.253], [4.412, 10.348, 8.602], [3.906, 3.559, 8.122], [4.159, 0.345, 7.065], [5.25, 1.1, 15.792], [9.387, 8.323, 14.583], [9.396, 4.462, 7.363], [2.299, 2.77, 12.285], [4.143, 1.475, 10.728], [6.806, 7.455, 6.757], [1.114, 6.364, 7.651], [6.284, 1.548, 9.136], [2.072, 2.208, 9.239], [2.573, 7.153, 5.621], [4.028, 4.717, 9.243], [5.128, 5.672, 8.59], [0.167, 3.859, 10.008], [10.23, 8.152, 9.822], [6.64, 1.864, 7.571], [7.368, 5.939, 6.501], [3.323, 5.117, 12.771], [2.098, 10.284, 13.655], [8.116, 4.987, 11.912], [10.242, 10.453, 11.746], [9.496, 8.738, 6.829], [3.752, 9.564, 6.173], [1.523, 3.654, 7.129], [3.693, 1.888, 12.219], [0.516, 2.292, 9.84], [4.677, 4.326, 10.684], [0.493, 5.216, 5.433], [5.828, 10.018, 10.912], [6.892, 3.44, 7.294], [0.672, 4.942, 12.673], [9.544, 8.254, 8.39], [1.056, 6.641, 6.059], [9.618, 6.932, 10.666], [9.955, 9.592, 10.429], [0.024, 1.471, 11.179], [3.296, 7.754, 8.038], [2.926, 1.389, 6.912], [8.011, 1.134, 7.173], [1.113, 9.943, 12.419], [4.724, 4.465, 12.316], [10.473, 7.84, 5.876], [5.292, 7.533, 6.141], [9.605, 1.288, 7.145], [10.063, 10.273, 6.763], [5.195, 0.562, 9.872], [0.107, 3.94, 6.425], [7.954, 8.522, 6.286], [10.096, 2.412, 6.037], [7.087, 6.206, 12.131], [4.021, 3.465, 20.051], [9.116, 7.199, 16.892], [3.092, 4.472, 22.532], [9.812, 0.97, 23.913], [8.982, 2.693, 18.081], [5.811, 7.976, 22.338], [4.565, 0.973, 23.923], [7.226, 2.722, 22.813], [6.439, 4.826, 18.336], [9.097, 9.009, 17.731], [5.444, 2.654, 16.95], [11.063, 4.475, 22.327], [1.423, 2.754, 20.607], [11.062, 0.973, 22.331], [5.861, 2.726, 24.289], [8.792, 1.175, 19.622], [5.811, 0.976, 22.335], [1.979, 6.223, 22.813], [1.95, 4.028, 14.679], [7.664, 7.806, 18.873], [10.109, 9.385, 19.434], [11.06, 7.974, 22.328], [3.092, 7.974, 22.533], [4.14, 4.325, 17.125], [11.11, 2.725, 24.287], [8.67, 9.724, 24.337], [8.669, 6.218, 24.342], [10.838, 0.713, 20.146], [7.226, 9.723, 22.815], [10.829, 9.573, 16.745], [6.864, 2.86, 20.706], [3.419, 2.723, 24.348], [11.506, 7.956, 20.142], [2.508, 2.622, 18.842], [4.764, 6.33, 19.643], [3.42, 9.723, 24.348], [9.236, 4.102, 19.618], [4.564, 7.973, 23.925], [8.341, 0.972, 22.522], [5.811, 4.48, 22.338], [3.091, 0.973, 22.535], [5.345, 10.88, 18.386], [1.978, 2.722, 22.817], [6.421, 3.481, 15.489], [8.361, 5.908, 18.833], [7.148, 6.05, 20.653], [11.11, 9.719, 24.288], [9.815, 7.969, 23.914], [11.038, 4.698, 20.221], [8.668, 2.72, 24.336], [6.729, 1.048, 19.853], [5.99, 8.04, 20.14], [1.978, 9.722, 22.816], [4.967, 6.275, 17.586], [8.342, 4.473, 22.523], [5.249, 8.294, 18.0], [10.13, 6.526, 19.566], [7.066, 9.746, 20.67], [8.338, 7.97, 22.529], [4.564, 4.472, 23.924], [11.11, 6.22, 24.284], [9.814, 4.47, 23.912], [1.849, 6.177, 20.726], [3.224, 6.587, 16.56], [5.861, 6.223, 24.299], [1.646, 9.755, 20.795], [3.418, 6.223, 24.344], [5.801, 4.579, 20.259], [1.513, 4.462, 18.424], [6.316, 6.526, 16.131], [5.863, 9.725, 24.294], [7.224, 6.22, 22.82], [3.551, 9.633, 16.661], [2.242, 4.75, 16.473], [2.049, 8.292, 16.291], [6.813, 9.446, 14.244], [2.425, 8.887, 14.383], [2.137, 8.191, 18.514], [2.323, 2.55, 16.815], [0.803, 1.126, 16.457], [8.733, 4.606, 17.214], [7.494, 5.032, 15.705], [1.401, 0.886, 14.578], [10.866, 1.925, 18.48], [7.07, 2.179, 18.018], [4.627, 2.398, 19.148], [8.938, 5.746, 14.604], [7.686, 10.049, 16.96], [5.21, 8.988, 12.551], [2.262, 0.626, 18.837], [5.766, 9.879, 16.464], [9.632, 2.045, 16.265], [8.96, 10.108, 12.729], [0.804, 6.629, 15.688], [9.919, 5.111, 11.242], [3.644, 9.653, 18.723]]}, "run_times": ["melt and quench of 2 cells with the learned potential PET-MAD, 64 runs (168 atoms): 2,034 to 7,077 s each on 4 vCPUs (AMD EPYC, Intel Xeon).", "r²SCAN relaxation, 127 runs (168 atoms): 129 to 1,223 s each on 16 vCPUs (AMD EPYC, Intel Xeon).", "HSE06 single point, 4 runs (168 atoms): 592 to 696 s each on 16 vCPUs (AMD EPYC, Intel Xeon)."]}